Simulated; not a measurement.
{"formula": "BaRu4Ge4", "space_group": "I4/m", "property": "orbital make-up of the electronic states", "method": {"name": "r²SCAN, with Löwdin's projections of the states", "program": "our DFT code", "known_error": "In our tests on 61 crystals, our DFT code and VASP agreed within 0.05 eV on a centre and 1 point on a share nine times in ten, but another choice of orbitals often changes a share by 10 to 60% of itself, and typically moves a centre by 0.1 eV, or by 0.3 for an early metal's d and 0.7 for a metal's p."}, "notes": ["Our DFT code projects the states on free atoms' orbitals, made orthogonal by Löwdin's method, and our own script averages over energy, so counts and shares are approximate.", "A shell's centre is the mean energy of the middle 80% of its filled states, over all its element's atoms, and its marks are the means around their 10% and 90% points. Its count includes its share of the bonds, so a formally empty shell has one too.", "Energies are from the Fermi level, and states are counted down to −12 eV, or −17 for Ba 5p, Ge 4s and Ge 4p. A shell may have gaps between its marks, so its centre is a mean and needn't be a level. Weight in a distant band can pull a mark far out, and the centre too.", "Densities of states are of both spins, and are converged to about 5%, except beside narrow peaks and in dips. Those at the Fermi level are averaged over about 0.1 eV, so beside a steep edge they take in its tail.", "The rest of the states lies in shells that aren't named, such as most elements' outer s, or in no orbital, as between the atoms. Most metals' empty p shells aren't projected on, so their neighbours' counts and shares take in part of that weight.", "The empty d shell of Ba is projected on for the shares, and not for the counts.", "The d shell of Ba is wide enough to take in part of the neighbours' states, so its weight at the Fermi level can be too high.", "These states are calculated without spin–orbit coupling, which would split Ba 5p."], "values": {"filled_shells": {"Ba 5p": {"electrons_per_atom": 6.0, "centre_eV": -13.8, "lower_mark_eV": -14.0, "upper_mark_eV": -12.8}, "Ru 4d": {"electrons_per_atom": 7.5, "centre_eV": -2.61, "lower_mark_eV": -5.3, "upper_mark_eV": -0.9}, "Ge 4s": {"electrons_per_atom": 1.4, "centre_eV": -9.34, "lower_mark_eV": -11.0, "upper_mark_eV": -5.0}, "Ge 4p": {"electrons_per_atom": 2.8, "centre_eV": -3.7, "lower_mark_eV": -7.2, "upper_mark_eV": -1.1}}, "states_at_the_fermi_level_per_eV_per_atom": 0.31, "mean_states_per_eV_per_atom_in_ranges_from_the_fermi_level": {"−1.5 to 0 eV": 0.84, "−0.3 to 0 eV": 0.3, "0 to 0.3 eV": 0.3, "0 to 1.5 eV": 0.52}, "shares_at_the_fermi_level_percent": {"Ru 4d": 57, "Ge 4p": 29, "Ba 5d": 4, "Ge 4s": 3, "the rest": 7}, "states_at_the_fermi_level_per_eV_per_atom_of_its_element": {"Ba 5d": 0.12, "Ru 4d": 0.4, "Ge 4s": 0.024, "Ge 4p": 0.2}}, "structure": {"cell": {"a": 8.675, "c": 4.398}, "sites": [["Ba", "2a", 0, 0, 0], ["Ru", "8h", 0.1183, 0.4007, 0], ["Ge", "8h", 0.2187, 0.6607, 0]], "relaxed_in": "r²SCAN", "starting_structure": "a calculated one from the Alexandria database"}, "ground_state": {"method": "r²SCAN", "program": "our DFT code", "energy_above_hull_meV_per_atom": 78, "magnetic_order": "none"}, "notes_on_the_results": {"notes": ["Within 1.5 eV of the Fermi level the density of states, per eV and atom and averaged over about 0.1 eV, is highest (1.55) at −1.35 eV. It stays above half of that from −1.83 to −0.83 eV, which reaches beyond those 1.5 eV. Within 1.5 eV of the Fermi level it is lowest (0.28) at +0.15 eV."]}, "run_times": {"this_property": ["Our DFT code, r²SCAN single point with density of states, 2 runs (9 atoms, 9×9×9 k-mesh, 17×17×17 k-mesh for the density of states): 39 to 69 s each on 16 vCPUs.", "Of these, the runs added for the analysis of the shells (methods run: r²SCAN) used 18 vCPU-minutes.", "Of these, the runs added for the analysis of the Fermi level (methods run: r²SCAN) used 10 vCPU-minutes.", "A calculation may also rest on runs that weren't added for it."]}}